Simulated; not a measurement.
{"formula": "HfTiTa2B4", "space_group": "Pmm2", "property": "plasma frequency and Fermi velocity", "method": {"name": "r²SCAN", "program": "The DFT code and BoltzTraP2 26.3.1", "known_error": "In our tests on 28 metals, its plasma frequencies missed the measured ones by 13% in the median and were mostly too high, most of all in the magnets Fe and FeSn, at 1.7 and 2.6 times the measured."}, "notes": ["BoltzTraP2 interpolated the bands from 924 irreducible k-points. The sums over the Fermi surface are at 300 K, without spin–orbit coupling. The plasma frequency is Drude's, unscreened. All electrons are taken to have one mean free path λ, which isn't calculated. Correlations that make electrons heavier are left out."], "structure": {"cell": {"a": 3.127, "b": 3.328, "c": 8.808}, "sites": [["Hf", "1a", 0, 0, 0], ["Ti", "1d", 0.5, 0.5, 0.2121], ["Ta", "1b", 0, 0.5, 0.4922], ["Ta", "1c", 0.5, 0, 0.7025], ["B", "1a", 0, 0, 0.2932], ["B", "1b", 0, 0.5, 0.7867], ["B", "1c", 0.5, 0, 0.4083], ["B", "1d", 0.5, 0.5, 0.8998]], "relaxed_in": "r²SCAN", "starting_structure": "a calculated one, made by putting other elements into a structure from the Materials Project or the Crystallography Open Database and relaxing it with the learned potential PET-OMat"}, "values": {"plasma_frequency_eV": 4.09, "rms_fermi_velocity_1e5_m_per_s": 4.15, "resistivity_times_mean_free_path_1e-16_ohm_m2": 13.9, "lowest_plasma_frequency_eV": 2.78, "highest_plasma_frequency_eV": 5.69, "resistivity_times_mean_free_path_along_best_axis_1e-16_ohm_m2": 7.13, "resistivity_times_mean_free_path_along_worst_axis_1e-16_ohm_m2": 29.6}, "ground_state": {"method": "r²SCAN", "program": "dft", "energy_above_hull_meV_per_atom": 27, "magnetic_order": "none"}, "notes_on_the_results": {"notes": ["The plasma frequency is 5.69 eV along a, 3.16 along b and 2.78 along c, with a root mean square of 4.09. On their own k-mesh, these sums have 0.43 states per eV and atom at the Fermi level.", "The resistivity times λ is 7.13 × 10⁻¹⁶ Ω m² along a, 23.8 along b and 29.6 along c, with a harmonic mean of 13.9."]}, "run_times": {"this_property": ["r²SCAN single point with band energies (8 atoms, 486 k-points, bands at 150 k-points): 28 s on 4 vCPUs (AMD EPYC).", "r²SCAN single point with band energies, 4 runs (8 atoms, 486 k-points): from 10 s (bands at 360 k-points) to 17 s (bands at 924 k-points) on 16 vCPUs (AMD EPYC), summing to 54 s.", "BoltzTraP2, band interpolation and Boltzmann transport, 3 runs (8 atoms, 5 bands): from 4 s (150 irreducible k-points) to 7 s (924 irreducible k-points) on 4 vCPUs (AMD EPYC), summing to 16 s.", "Together these used 17 vCPU-minutes."]}}